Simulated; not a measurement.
{"formula": "HfCo6Ge6", "space_group": "P6/mmm", "property": "electric field gradients and quadrupole couplings", "method": {"name": "r²SCAN", "program": "dft", "known_error": "In our tests on 74 crystals, 83 quadrupole couplings of various elements lay typically 10% from the measured ones, and within 25% four times in five, though small ones can be far off."}, "notes": ["The gradients are for atoms at rest. Vzz is the tensor's principal value of largest size. A coupling is the size of eQVzz/h, for the isotope's tabulated quadrupole moment Q (Stone, IAEA, INDC(NDS)-0833, 2021). A site's number counts its element's sites in the structure's order.", "Spin–orbit coupling is left out, which can move the gradients at and beside Hf. In our tests it moved some heavy elements' by next to nothing, and Bi's in Bi₂Se₃ by over half.", "The remaining notes are on the crystal's structure and ground state.", "r²SCAN puts the magnetic metals Cr, Fe and Co too low in energy beside many of their compounds, so one that has been made can seem unstable, most of all where that element is among its competing phases."], "caution": "Some of these results are doubtful; see the notes after them.", "structure": {"cell": {"a": 5.006, "c": 7.682}, "sites": [["Hf", "1a", 0, 0, 0], ["Co", "6i", 0.5, 0, 0.2499], ["Ge", "2c", "1/3", "2/3", 0], ["Ge", "2d", "1/3", "2/3", 0.5], ["Ge", "2e", 0, 0, 0.34]], "relaxed_in": "r²SCAN", "starting_structure": "a calculated one from the Materials Project"}, "values": {"sites": {"Hf": {"Vzz_1e21_V_per_m2": -13.9, "asymmetry": 0.0, "isotope": "177Hf", "quadrupole_coupling_size_MHz": 1136, "highest_NQR_line_MHz": 243}, "Co": {"Vzz_1e21_V_per_m2": 1.38, "asymmetry": 0.76, "Vzz_axis": "at right angles to c", "isotope": "59Co", "quadrupole_coupling_size_MHz": 14.0, "highest_NQR_line_MHz": 2.82}, "Ge1": {"Vzz_1e21_V_per_m2": -10.3, "asymmetry": 0.0, "isotope": "73Ge", "quadrupole_coupling_size_MHz": 48.9, "highest_NQR_line_MHz": 8.15}, "Ge2": {"Vzz_1e21_V_per_m2": -16.1, "asymmetry": 0.0, "isotope": "73Ge", "quadrupole_coupling_size_MHz": 76.3, "highest_NQR_line_MHz": 12.7}, "Ge3": {"Vzz_1e21_V_per_m2": -10.5, "asymmetry": 0.0, "isotope": "73Ge", "quadrupole_coupling_size_MHz": 49.9, "highest_NQR_line_MHz": 8.31}}}, "ground_state": {"method": "r²SCAN", "program": "dft", "energy_above_hull_meV_per_atom": 74, "magnetic_order": "none"}, "notes_on_the_results": {"notes": ["By Löwdin's projections, Co's d orbitals hold 8.00 electrons, and dxy + dx²−y² − (dxz + dyz)/2 − dz² is +0.01, with z along the axis of Vzz. These counts move charge from anions to cations, so they compare only between sites with like neighbours, and to about 0.03 electron. A positive imbalance makes Vzz more positive, but uneven p orbitals, which aren't counted, often outweigh it.", "At Hf, Ge1, Ge2 and Ge3, a coarser mesh of k-points may change the gradient by up to a quarter, or by 0.04 × 10²¹ V/m² where it is small."]}, "run_times": {"this_property": ["r²SCAN single point with electric field gradients (13 atoms, 1,521 k-points): 11 s on 16 vCPUs (AMD EPYC).", "r²SCAN single point with electric field gradients (13 atoms, 700 k-points): 23 s on 4 vCPUs (AMD EPYC).", "r²SCAN single point (13 atoms, 700 k-points): 32 s on 4 vCPUs (AMD EPYC).", "Together these used 6.6 vCPU-minutes."]}}